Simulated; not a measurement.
{"material": "Al0.75Sc0.25N with Mg on 2.08% of the cation sites and Zr on 2.08% of the cation sites, stress-free", "wanted": "its permittivity, stiffness and piezoelectric constants", "series": ["Al0.75Sc0.25N with 1 Mg on cation sites and 1 X on cation sites, in a cell of 48 formula units, stress-free: the element X changes", "Al0.75Sc0.25N with 1 X on cation sites and 1 Zr on cation sites, in a cell of 48 formula units, stress-free: the element X changes", "Al0.75Sc0.25N with n Mg on cation sites and n Zr on cation sites, in a cell of 48 formula units, stress-free: the number n changes"], "method": "Plane-wave PAW DFT in our DFT code, at 0 K, in a neutral periodic cell of 48 formula units, Al34Sc12ZrMgN48, with a smooth cutoff centred at 570 eV (510 in HSE06). Structures were searched with the learned potential PET-MAD, and relaxed on the forces of r²SCAN+rVV10. The cations are in one fixed quasi-random arrangement. The cell's a and c are relaxed, and it keeps its hexagonal shape. Values in r²SCAN, PBEsol, LDA and HSE06 are each relaxed again in that functional, on its own lattice. Gaps are between the last filled and the first empty level on four k-points that include Γ, after a search for lower electronic states. Optical permittivities and Born charges are by perturbation theory, on k-points that our DFT code refines. The ions' harmonic response, the stiffness and the Berry phases are by finite differences on the k-point (¼, ¼, ¼), and in HSE06 on those four points.", "definitions": "Permittivities are relative and at fixed strain, stiffnesses are at fixed field, and piezoelectric constants are the proper ones. All are those of one domain, with no part from moving walls, hopping defects or a change of phase. Axis 3 is c, from a cation to the anion that it bonds along c, and the tensors are averaged about it. d33f = e33/C33 and e31f = e31 − e33·C13/C33 are a clamped film's, kt² = e33²/(e33² + ε₀·ε33·C33), and the sound speed is the longitudinal one at open circuit. The effective polar frequency is that at which one vibration with all the Born charges' strength would give the ions' part of the permittivity. The shifts are means along axis 3, for a field or a strain along it, and linearity is tested only there. Coordinations are Hoppe's effective ones.", "known_errors": ["Mean errors of r²SCAN+rVV10 against measurements at room temperature, with marks that were set beforehand: undoped wurtzites' stiffness, 5% on 15 values (mark 10%); undoped wurtzites' piezoelectric constants, 17% on 6 values (mark 20%); undoped wurtzites' static permittivity, 8% on 5 values (mark 15%); AlScN's stiffness, 5% on 14 values (mark 10%) and 8% on 6 changes with doping (mark 50%); AlScN's piezoelectric constants e, 10% on 11 values (mark 20%) and 22% on 2 changes with doping (mark 50%); AlScN's piezoelectric constants d, 13% on 7 values (mark 30%); d33 in wurtzite alloys other than AlScN, 57% on 4 values (mark 30%), which misses; their gain in d33, 37% on 6 changes with doping (mark 50%); AlN alloys' coupling, 36% on 7 values (mark 30%) and 65% on 2 changes with doping (mark 50%), which misses; AlN alloys' sound speed, 6% on 5 values (mark 7%) and 20% on 3 changes with doping (mark 50%); AlN alloys' static permittivity, 19% on 8 values (mark 20%); wurtzites' optical permittivity, 12% on 11 values (mark 10%) and 37% on 5 changes with doping (mark 50%), which misses.", "For AlN and its alloys alone, the sizes were off by these amounts: static permittivity −35 to +15% (9 values); constants e −13 to +24% (14 values); constants d −22 to +28% (9 values); coupling −4 to +94% (7 values); stiffness −16 to +14% (19 values); optical permittivity −6 to −3% (3 values).", "Most alloys' measured values are films' or resonators', and laboratories differ by up to about half, so that error may not all be the method's. Strained films, GaN's piezoelectric constants and hosts other than AlN, GaN and ZnO weren't checked against measurements.", "Against denser k-meshes, in three alloys, the semilocal permittivities, stiffnesses and e33 moved by 0.2% at most, and the shears' e by under 2%.", "In 8 polar cells VASP, along our DFT code's patterns of shifts, differed on average by 12.6% in the ions' part of ε33, 1.2% in e33 and 0.3% in C33.", "In 12 nitride alloys, the standard deviation between two or three quasi-random arrangements was 0 to 8% in e33, 1 to 12% in d33f and 0 to 5% in ε33."], "phases": {"wurtzite": {"static_permittivity_33": {"r²SCAN+rVV10": 12.32, "r²SCAN": 12.34, "PBEsol": 13.2, "LDA": 12.98, "HSE06": 12.21}, "static_permittivity_11": {"r²SCAN+rVV10": 9.24, "r²SCAN": 9.28, "PBEsol": 9.79, "LDA": 9.6, "HSE06": 9.08}, "optical_permittivity_33": {"r²SCAN+rVV10": 5.09, "r²SCAN": 5.07, "PBEsol": 5.57, "LDA": 5.51, "HSE06": 4.86}, "optical_permittivity_11": {"r²SCAN+rVV10": 4.87, "r²SCAN": 4.85, "PBEsol": 5.29, "LDA": 5.24, "HSE06": 4.66}, "e33_C_per_m2": {"r²SCAN+rVV10": 2.26, "r²SCAN": 2.19, "PBEsol": 2.39, "LDA": 2.52, "HSE06": 2.28}, "e31_C_per_m2": {"r²SCAN+rVV10": -0.71, "r²SCAN": -0.68, "PBEsol": -0.74, "LDA": -0.78, "HSE06": -0.7}, "e15_C_per_m2": {"r²SCAN+rVV10": -0.28, "r²SCAN": -0.27, "PBEsol": -0.29, "LDA": -0.3, "HSE06": -0.27}, "d33_pm_per_V": {"r²SCAN+rVV10": 15.6, "r²SCAN": 14.6, "PBEsol": 19.6, "LDA": 20.8, "HSE06": 15.9}, "d31_pm_per_V": {"r²SCAN+rVV10": -5.8, "r²SCAN": -5.4, "PBEsol": -7.2, "LDA": -7.7, "HSE06": -5.9}, "d15_pm_per_V": {"r²SCAN+rVV10": -2.7, "r²SCAN": -2.6, "PBEsol": -3.0, "LDA": -3.0, "HSE06": -2.6}, "d33f_pm_per_V": {"r²SCAN+rVV10": 9.37, "r²SCAN": 8.97, "PBEsol": 11.06, "LDA": 11.37, "HSE06": 9.54}, "e31f_C_per_m2": {"r²SCAN+rVV10": -1.92, "r²SCAN": -1.82, "PBEsol": -2.15, "LDA": -2.33, "HSE06": -1.93}, "thickness_coupling_kt2_percent": {"r²SCAN+rVV10": 16.3, "r²SCAN": 15.2, "PBEsol": 18.5, "LDA": 20.0, "HSE06": 16.8}, "C33_GPa": {"r²SCAN+rVV10": 242, "r²SCAN": 244, "PBEsol": 217, "LDA": 222, "HSE06": 239}, "C11_GPa": {"r²SCAN+rVV10": 322, "r²SCAN": 321, "PBEsol": 303, "LDA": 318, "HSE06": 324}, "C12_GPa": {"r²SCAN+rVV10": 147, "r²SCAN": 144, "PBEsol": 144, "LDA": 154, "HSE06": 146}, "C13_GPa": {"r²SCAN+rVV10": 129, "r²SCAN": 127, "PBEsol": 128, "LDA": 136, "HSE06": 129}, "C44_GPa": {"r²SCAN+rVV10": 103, "r²SCAN": 103, "PBEsol": 96, "LDA": 100, "HSE06": 105}, "sound_speed_along_c_km_per_s": {"r²SCAN+rVV10": 9.19, "r²SCAN": 9.19, "PBEsol": 8.82, "LDA": 8.9, "HSE06": 9.17}, "gap_eV": {"r²SCAN+rVV10": 3.83, "r²SCAN": 3.85, "PBEsol": 3.36, "LDA": 3.32, "HSE06": 4.75}, "lattice_constants_A": {"r²SCAN+rVV10": [3.236, 5.01], "r²SCAN": [3.239, 5.024], "PBEsol": [3.242, 5.0], "LDA": [3.218, 4.95], "HSE06": [3.237, 5.008]}, "what_explains_them_in_r²SCAN+rVV10": {"c_over_a": 1.549, "mean_u": 0.3917, "least_and_most_buckling_of_a_column_A": [0.33, 0.63], "volume_per_cation_site_A3": 22.72, "density_g_per_cm3": 3.419, "by_element": {"Al": {"coordination": 4.0, "bond_A": 1.902, "bader_charge_e": 2.49, "born_charge_11_33_e": [2.61, 2.72], "shift_against_N_pm_per_MV_per_cm": 0.25, "shift_against_N_pm_per_percent_of_strain": 1.01}, "Sc": {"coordination": 4.0, "bond_A": 2.076, "bader_charge_e": 1.89, "born_charge_11_33_e": [3.0, 3.27], "shift_against_N_pm_per_MV_per_cm": 0.43, "shift_against_N_pm_per_percent_of_strain": 2.23}, "Mg": {"coordination": 4.0, "bond_A": 2.052, "bader_charge_e": 1.69, "born_charge_11_33_e": [1.88, 1.93], "shift_against_N_pm_per_MV_per_cm": 0.3, "shift_against_N_pm_per_percent_of_strain": 1.4}, "Zr": {"coordination": 4.0, "bond_A": 2.073, "bader_charge_e": 2.32, "born_charge_11_33_e": [4.01, 4.37], "shift_against_N_pm_per_MV_per_cm": 0.49, "shift_against_N_pm_per_percent_of_strain": 1.66}, "N": {"coordination": 3.8, "bond_A": 1.935, "bader_charge_e": -2.32, "born_charge_11_33_e": [-2.72, -2.88]}}, "largest_shear_stress_that_the_held_shape_leaves_GPa": 0.3, "effective_polar_frequency_11_33_per_cm": [618, 507], "ions'_part_of_the_permittivity_33": {"linear": 7.23, "between fields of ±1 MV/cm": 7.22}, "with_the_ions_clamped": {"e33_C_per_m2": -0.5, "C33_GPa": 381}, "ions'_part_of_e33_C_per_m2": {"linear": 2.77, "between strains of ±0.5%": 2.77}}}}, "changes": {"from": "AlN with Sc on 25% of the cation sites, stress-free", "the wurtzite phase's static permittivity along c": {"r²SCAN+rVV10": 0.35, "r²SCAN": 0.36, "PBEsol": 0.4, "LDA": 0.4, "HSE06": 0.35, "methods_agree_on_the_sign": "yes"}, "the wurtzite phase's e33, in C/m²": {"r²SCAN+rVV10": 0.01, "r²SCAN": 0.02, "PBEsol": 0.03, "LDA": 0.03, "HSE06": 0.01, "methods_agree_on_the_sign": "too close to tell"}, "the wurtzite phase's d33 with its plane clamped, in pm/V": {"r²SCAN+rVV10": 0.31, "r²SCAN": 0.31, "PBEsol": 0.51, "LDA": 0.53, "HSE06": 0.34, "methods_agree_on_the_sign": "yes"}, "the wurtzite phase's thickness coupling kt², in %": {"r²SCAN+rVV10": 0.2, "r²SCAN": 0.2, "PBEsol": 0.5, "LDA": 0.5, "HSE06": 0.2, "methods_agree_on_the_sign": "yes"}, "the wurtzite phase's C33, in GPa": {"r²SCAN+rVV10": -6, "r²SCAN": -7, "PBEsol": -7, "LDA": -8, "HSE06": -7, "methods_agree_on_the_sign": "yes"}}, "r²SCAN+rVV10_structure_of_the_wurtzite_phase": {"cell_A": [[9.707, 0.0, 0.0], [0.0, 11.209, 0.0], [0.0, 0.0, 10.021]], "fractional_positions": {"Al": "0.9986 0.0032 0.0016; 0.1616 0.2513 0.0027; 0.0004 0.1625 0.2509; 0.1614 0.4096 0.2481; 0.9944 0.0000 0.5017; 0.1528 0.2538 0.5013; 0.9974 0.1619 0.7533; 0.1629 0.4155 0.7550; 0.0009 0.4986 0.0029; 0.1578 0.9202 0.2563; 0.0001 0.5030 0.5017; 0.1558 0.7534 0.5076; 0.9933 0.6700 0.7489; 0.1608 0.9209 0.7482; 0.3306 0.1738 0.2629; 0.5033 0.4101 0.2560; 0.5099 0.2491 0.4994; 0.3326 0.4962 0.0090; 0.5012 0.7487 0.9981; 0.5068 0.9217 0.2574; 0.5098 0.7521 0.5053; 0.5026 0.9140 0.7466; 0.8362 0.2454 0.0048; 0.6683 0.1612 0.2575; 0.6738 0.9964 0.5039; 0.8344 0.2420 0.5001; 0.6726 0.1577 0.7481; 0.6646 0.5034 0.0025; 0.8368 0.7501 0.0002; 0.8363 0.9199 0.2534; 0.6717 0.5051 0.5015; 0.8355 0.7507 0.5038; 0.6733 0.6767 0.7555; 0.8399 0.9154 0.7487", "Sc": "0.1578 0.7523 0.9894; 0.3302 0.0007 0.0072; 0.5033 0.2524 0.0017; 0.3326 0.9958 0.4824; 0.3280 0.1664 0.7339; 0.5002 0.4182 0.7428; 0.3313 0.6741 0.2439; 0.3278 0.4962 0.4833; 0.3334 0.6680 0.7404; 0.6731 0.9934 0.9943; 0.8360 0.4123 0.2504; 0.6691 0.6734 0.2418", "Mg": "0.0013 0.6706 0.2518", "Zr": "0.8374 0.4129 0.7419", "N": "0.9993 0.0031 0.1926; 0.1644 0.2455 0.1946; 0.9976 0.1630 0.4411; 0.1451 0.4103 0.4360; 0.9991 0.0028 0.6909; 0.1429 0.2577 0.6906; 0.9985 0.1685 0.9443; 0.1656 0.4161 0.9459; 0.0103 0.4953 0.1871; 0.1663 0.7676 0.1905; 0.9977 0.6652 0.4586; 0.1464 0.9118 0.4443; 0.0107 0.5073 0.6939; 0.1508 0.7585 0.7021; 0.9828 0.6545 0.9370; 0.1553 0.9296 0.9351; 0.3327 0.0059 0.2277; 0.5018 0.2449 0.2118; 0.3297 0.1856 0.4569; 0.5188 0.4126 0.4483; 0.3330 0.9855 0.6932; 0.5179 0.2417 0.6895; 0.3224 0.1751 0.9423; 0.5000 0.4286 0.9485; 0.3334 0.4834 0.2056; 0.4996 0.7691 0.1848; 0.3325 0.6834 0.4621; 0.5195 0.9107 0.4448; 0.3182 0.4902 0.6882; 0.5163 0.7545 0.6931; 0.3418 0.6579 0.9558; 0.4971 0.9059 0.9340; 0.6686 0.0017 0.2028; 0.8329 0.2344 0.1936; 0.6706 0.1613 0.4471; 0.8343 0.4134 0.4682; 0.6710 0.9952 0.6975; 0.8343 0.2331 0.6888; 0.6805 0.1696 0.9353; 0.8321 0.4130 0.9540; 0.6559 0.4935 0.1895; 0.8366 0.7661 0.1852; 0.6709 0.6668 0.4504; 0.8349 0.9157 0.4458; 0.6727 0.5173 0.6922; 0.8339 0.7537 0.6943; 0.6693 0.6681 0.9487; 0.8511 0.9094 0.9362"}}, "run_times": ["one phase's search with PET-MAD, and its r²SCAN+rVV10 relaxations in our DFT code, 2 runs (96 atoms): 142 to 191 s each on 8 vCPUs (AMD EPYC, Intel Xeon).", "r²SCAN+rVV10 relaxations and responses to fields and strains, for 1 phase, in our DFT code (96 atoms): 763 s on 16 vCPUs (Intel Xeon).", "the phases relaxed again in r²SCAN, in our DFT code, with steps from PET-MAD (96 atoms): 91 s on 8 vCPUs (Intel Xeon).", "r²SCAN relaxations and responses to fields and strains, for 1 phase, in our DFT code (96 atoms): 653 s on 16 vCPUs (Intel Xeon 6975P-C).", "the phases relaxed again in PBEsol, in our DFT code, with steps from PET-MAD (96 atoms): 64 s on 8 vCPUs (Intel Xeon).", "PBEsol relaxations and responses to fields and strains, for 1 phase, in our DFT code (96 atoms): 565 s on 16 vCPUs (Intel Xeon).", "the phases relaxed again in LDA, in our DFT code, with steps from PET-MAD (96 atoms): 53 s on 8 vCPUs (Intel Xeon).", "LDA relaxations and responses to fields and strains, for 1 phase, in our DFT code (96 atoms): 526 s on 16 vCPUs (Intel Xeon).", "HSE06 relaxations and responses to fields and strains, for 1 phase, in our DFT code (96 atoms): 9,622 s on 16 vCPUs (Intel Xeon)."]}